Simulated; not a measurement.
{"formula": "LiNbO3", "space_group": "R3c", "property": "point defect", "of": {"defect": "As on Nb's site"}, "method": {"name": "DD-RSH-CAM supercell at one k-point, with the atoms relaxed from where r²SCAN left them after a search in PBEsol, and corrected for its size, with r²SCAN's changes of energy in a larger supercell of 190 atoms", "program": "VASP 6.6.1, with our DFT code for the band gap and the permittivities, and pydefect 0.10.1 for the correction", "known_error": "This sort of defect wasn't checked systematically, but donors' levels deeper than 0.1 eV were 0.4 eV from measured ones on average, and anion vacancies' 0.2 eV; those tests had no larger supercell and no relaxation in the hybrid. This method failed a later check on impurities of many sorts, though it would have passed without the cases in Ge. It missed 6 of 24 measured levels, and we allowed at most a fifth. With each missed one put at a band edge, it was off by 19% of the gap on average, and a guess of mid-gap by 28%. That leaves out 82 more, which it hadn't settled or hadn't been run for. Of the 17 in hosts other than Ge it missed 3, and was off by 14%, against that guess's 25%."}, "notes": ["Charges from +4 to −2 were calculated, in a supercell of 80 atoms whose images lie 10.3 Å apart. There, at one mean-value k-point, away from Γ, VASP relaxed 43 defect structures with PBEsol, and then, with r²SCAN, the best at each charge that the defect held. A relaxation stops, often at its first step in the second functional, once it is predicted to gain under 4 meV more in the first or 8 meV in the second, and that gain is counted. One that runs out of steps may have up to 50 meV left. The size correction (after Kumagai and Oba) uses a static permittivity of 24 to 39 by axis.", "An electron that might trap itself beside it wasn't sought. This As has no valence electron left to give once the defect's charge is 0, so at +2 and +4 the further holes are on the host's atoms. Only the nearest neighbours are listed, so longer bonds may be left out.", "The remaining notes are on the crystal's structure and ground state.", "In a wide-gap oxide of Ti, V, Nb, Ta, Mo or W, the gap in r²SCAN is typically 0 to 15% below the measured edge of absorption, by our tests."], "values": {"host_band_gap_eV": 6.21, "stable_charges": [4, 2, 0, -2], "transition_levels": [{"charges": "+4/+2", "above_valence_band_eV": 2.19, "below_conduction_band_eV": 4.02}, {"charges": "+2/0", "above_valence_band_eV": 2.2, "below_conduction_band_eV": 4.0}, {"charges": "0/-2", "above_valence_band_eV": 4.45, "below_conduction_band_eV": 1.76}]}, "structure": {"cell": {"a": 5.137, "c": 13.885}, "sites": [["Li", "6a", 0, 0, 0], ["Nb", "6a", 0, 0, 0.2178], ["O", "18b", 0.0448, 0.3436, 0.2808]], "relaxed_in": "r²SCAN", "starting_structure": "a measured one from the Crystallography Open Database"}, "ground_state": {"method": "r²SCAN", "program": "our DFT code", "energy_above_hull_meV_per_atom": 0, "magnetic_order": "none"}, "notes_on_the_results": {"notes": ["VASP then relaxed the perfect cell and eight of the defect's structures in DD-RSH-CAM, on the same lattice. The perfect cell's atoms moved by up to 0.04 Å, which gained 0.47 eV, and the defect's structures were given the same moves beforehand. The valence-band top is the perfect cell's highest level, moved by r²SCAN's step from its k-point to the true top. The gap of 6.21 eV is DD-RSH-CAM's by our DFT code on r²SCAN's structure, plus the 0.15 eV by which relaxing widened it at the cell's k-point. DD-RSH-CAM's share of exact exchange falls from 100% at short range to 20% at long range, which is the inverse of the crystal's electronic permittivity, and is half way between at 0.3 Å. Where a band edge is made of d levels whose shell isn't full, DD-RSH-CAM's gap can be far too wide: by 1 to 3 eV in the monoxides from MnO to NiO (Liu et al., 2020, J. Phys.: Condens. Matter 32, 015502). In our tests it is 0.7 eV too wide in TiO₂, whose shell is empty, and in LiCoO₂, whose cobalt has no moment, it is 6.5 eV where HSE06 gives 4.2.", "With r²SCAN, VASP also relaxed the states that are stable or nearly so in a larger supercell, of 190 atoms whose images lie 13.7 Å apart, and corrected them likewise. That changed their energies by +0.03 eV at +4, +0.03 eV at +3, +0.01 eV at +2, −0.01 eV at +1, −0.03 eV at 0, −0.02 eV at −1 and −0.01 eV at −2. DD-RSH-CAM wasn't run in that cell, and its energies at those charges are given the same changes.", "As the Fermi level rises through the gap, the defect's charge goes from +4 to +2, then 0, then −2. (+4/+2) lies 2.19 eV above the valence-band top and 4.02 eV below the conduction-band bottom. It takes more than one electron at once (negative U), and there the charge +3 lies 0.34 eV higher. (+2/0) lies 2.20 eV above the valence-band top and 4.00 eV below the conduction-band bottom. It takes more than one electron at once (negative U), and there the charge +1 lies 0.16 eV higher. (0/−2) lies 4.45 eV above the valence-band top and 1.76 eV below the conduction-band bottom. It takes more than one electron at once (negative U), and there the charge −1 lies 0.35 eV higher.", "Counting from the valence-band top, the study from r²SCAN's energies, in HSE06's gap of 5.0 eV, has (+4/+1) at 1.14 eV; (+1/0) at 1.22 eV; (0/−2) at 3.70 eV. That puts (+4/+1) 3.90 eV, (+1/0) 3.82 eV and (0/−2) 1.33 eV below HSE06's conduction-band bottom. That study's energy at a charge of +1 isn't plain r²SCAN's, whose self-interaction tends to spread a carrier. The trapped hole's energy is taken from its orbital, as calculated in the same structure without that carrier.", "At a charge of 0, it has 6 O at 1.77 to 1.94 Å, where Nb had 6 O at 1.86 to 2.13 Å. At a charge of −2, it has 3 O at 1.80 Å, where Nb had 6 O at 1.86 to 2.13 Å (of which 3 O are now 2.56 Å away). At a charge of +2, it has 4 O at 1.66 to 1.74 Å, where Nb had 6 O at 1.86 to 2.13 Å (of which 2 O are now 2.41 to 2.69 Å away), and lies 0.6 Å off the site, and one O atom has moved 1.4 Å off its site, and two O have formed a bond of 1.44 Å. At a charge of +4, it has 4 O at 1.65 to 1.76 Å, where Nb had 6 O at 1.86 to 2.13 Å (of which 2 O are now 2.54 to 2.73 Å away), and lies 1.0 Å off the site, and one O atom has moved 1.7 Å off its site, and two O have formed a bond of 1.39 Å.", "The defect's own relaxation in DD-RSH-CAM gained 0.16 eV at +4, 0.09 eV at +3, 0.43 eV at +2, 0.11 eV at +1, 0.02 eV at 0, 0.14 eV at −1 and 0.10 eV at −2. With self-interaction taken out, the study in r²SCAN traps a hole 1.22 eV from the valence-band top, at a charge of +1. Methods can differ by half an eV or more on such a carrier, even on one structure.", "The following capture's numbers are only for information, and aren't settled, since one of its two states isn't counted as stable. At a charge of +4 the defect can capture an electron from the conduction-band bottom, which frees 3.68 eV. The atoms then move, by 7.7 amu^½ Å in mass-weighted distance, and give 2.59 eV to phonons, so the emission peaks at 1.08 eV. Of that relaxation, 0.18 eV is the correction for the cell's size, mostly for the ions' polarisation beyond it. The motion and its forces are only those within the cell. By the forces that set off that motion, the phonons' mean energy is 29 meV, and so the Huang–Rhys factor is 88. That makes the band 0.65 eV wide at half its height in the cold, and 0.91 eV at 300 K. The two states' parabolas cross 0.11 eV up, which is the classical barrier to capture without light. Any error in DD-RSH-CAM's gap passes into these energies. This capture is at the level (+4/+3), 2.53 eV above the valence-band top and 3.68 eV below the conduction-band bottom. That isn't among the levels above, since the state at a charge of +3 misses being stable by 0.34 eV where it comes nearest. In that state, with one unpaired electron and 91% of the atoms' spin on two O, it has 5 O at 1.69 to 1.93 Å, where Nb had 6 O at 1.86 to 2.13 Å (of which 1 O is now 2.45 Å away), and lies 0.7 Å off the site, and one O atom has moved 1.4 Å off its site, and two O have formed a bond of 1.30 Å.", "In the study in r²SCAN, but for the move of the valence-band top to HSE06's, the last hole at a charge of +4 and +2 is bound hardly more deeply, if at all, than one that traps itself in the perfect crystal, which gains 0.73 eV with its self-interaction avoided. So it may belong or pass to the host, and those charges may not be stable.", "The functionals r²SCAN, HSE06 and DD-RSH-CAM agree that this defect can turn positive (a donor level) or negative (an acceptor level), but not on its charges: in r²SCAN it is stable at a charge of +4, +1, 0 and −2; in HSE06 at +4, 0 and −2; in DD-RSH-CAM at +4, +2, 0 and −2. A level counts here however deep it is, and needn't dope the crystal. The one level that can be compared is (0/−2): r²SCAN, HSE06 and DD-RSH-CAM put it 74%, 72% and 72% of the way up their gaps, and differ by 2% of the gap. These results aren't independent: each hybrid starts from r²SCAN's structures and spins and tries no other charge, and r²SCAN takes HSE06's band edges."]}, "run_times": {"this_property": ["Our DFT code, r²SCAN DFPT permittivity and Born charges with their ground state (10 atoms, 108 k-points, further k-points of its own for the field's response): 11 s on 4 vCPUs (Intel Xeon).", "Our DFT code, RPA@r²SCAN dielectric matrix at one q-point with its ground state (10 atoms, 4 k-points, 950 empty bands, 150 eV screening cutoff): 3 s on 16 vCPUs (AMD EPYC).", "Our DFT code, DD-RSH-CAM single point (10 atoms, 4×4×4 k-mesh): 25 s on 16 vCPUs (AMD EPYC).", "Our DFT code, DD-RSH-CAM's screened stand-in single point with band energies (10 atoms, 4×4×4 k-mesh, bands at 5 k-points): 25 s on 16 vCPUs (AMD EPYC).", "Our DFT code, r²SCAN single point (10 atoms, 108 k-points): 6 s on 4 vCPUs (AMD EPYC).", "Our DFT code, HSE06 single point with band energies (10 atoms, 4×4×4 k-mesh, bands at 5 k-points): 23 s on 16 vCPUs (AMD EPYC).", "Our DFT code, r²SCAN single point with band energies (10 atoms, 6×6×6 k-mesh, bands at 4 k-points): 8 s on 4 vCPUs (AMD EPYC).", "Our DFT code, r²SCAN DFPT Γ-point phonons, permittivity and Born charges with their ground state (10 atoms, 108 k-points, further k-points of its own for the field's response): 26 s on 4 vCPUs (AMD EPYC 9R45).", "pydefect, finite-size charge corrections, 68 runs: 2 to 4 s each on 4 vCPUs, summing to 2.8 min.", "Its runs, timed or not, include those on the perfect crystal, and the semilocal search for the defect's structures."]}}